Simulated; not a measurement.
{"formula": "C18H24N4O8S2", "space_group": "P-1", "property": "Bader charges", "method": {"name": "r²SCAN+rVV10, with Bader's analysis of the density", "program": "our DFT code", "known_error": "In our tests on over 100 crystals, our DFT code's and VASP's mean charges of an element differed by 0.01 e in the median, and by about 0.3 e at most, in perchlorates, where our DFT code's match a calculation with all the electrons."}, "notes": ["Sites are numbered by element in the order of the structure's list, and are given only where an element's atoms differ by 0.05 e or more.", "A Bader charge is not an oxidation state: in a salt it's usually smaller, and in an alloy it also counts how the atoms share the space.", "Our own script averages the atoms' charges, and gives any maximum of the density on a bond between two like atoms of a non-metal or metalloid to those atoms.", "The remaining notes are on the crystal's structure and ground state.", "In a crystal of molecules, the gap in r²SCAN+rVV10 was typically 35 to 45% narrower than by G₀W₀ in our tests."], "structure": {"cell": {"a": 7.294, "b": 7.917, "c": 9.672, "alpha": 75.25, "beta": 75.66, "gamma": 82.45}, "sites": [["C", "2i", 0.0517, 0.4413, 0.4559], ["C", "2i", 0.0453, 0.7394, 0.1135], ["C", "2i", 0.0372, 0.7049, 0.5498], ["C", "2i", 0.1046, 0.3817, 0.8547], ["C", "2i", 0.1961, 0.9656, 0.1131], ["C", "2i", 0.2402, 0.4792, 0.3767], ["C", "2i", 0.22, 0.7342, 0.474], ["C", "2i", 0.3133, 0.8719, 0.022], ["C", "2i", 0.3225, 0.621, 0.3865], ["H", "2i", 0.0404, 0.2061, 0.3841], ["H", "2i", 0.0918, 0.0848, 0.7597], ["H", "2i", 0.042, 0.5156, 0.8462], ["H", "2i", 0.1846, 0.3496, 0.9408], ["H", "2i", 0.2032, 0.3727, 0.7517], ["H", "2i", 0.2152, 0.0833, 0.1434], ["H", "2i", 0.2752, 0.6397, 0.9664], ["H", "2i", 0.3246, 0.1201, 0.5482], ["H", "2i", 0.2863, 0.846, 0.4799], ["H", "2i", 0.4015, 0.9792, 0.6668], ["H", "2i", 0.4552, 0.8887, -0.0432], ["H", "2i", 0.4658, 0.6462, 0.3253], ["O", "2i", 0.2669, 0.344, 0.1515], ["O", "2i", 0.3043, 0.0757, 0.6543], ["O", "2i", 0.394, 0.1681, 0.355], ["O", "2i", 0.443, 0.5786, 0.8043], ["N", "2i", 0.0313, 0.881, 0.1676], ["N", "2i", 0.2169, 0.7332, 0.024], ["S", "2i", 0.3754, 0.345, 0.2594]], "relaxed_in": "r²SCAN+rVV10", "starting_structure": "a measured one from the Crystallography Open Database"}, "values": {"mean_charges_e": {"C": 0.18, "H": 0.27, "O": -1.38, "N": -1.36, "S": 3.39}, "charges_of_unlike_sites_e": {"C1": -0.01, "C2": 1.1, "C3": -0.03, "C4": 0.01, "C5": 0.4, "C6": -0.21, "C7": -0.01, "C8": 0.4, "C9": -0.01, "H1": 0.08, "H2": 0.57, "H3": 0.08, "H4": 0.1, "H5": 0.08, "H6": 0.17, "H7": 0.55, "H8": 0.63, "H9": 0.08, "H10": 0.63, "H11": 0.13, "H12": 0.1, "O1": -1.41, "O2": -1.27, "O3": -1.42, "O4": -1.41}, "mean_basin_volumes_Å3": {"C": 10.4, "H": 4.7, "O": 18.0, "N": 13.7, "S": 5.0}}, "ground_state": {"method": "r²SCAN+rVV10", "program": "our DFT code", "energy_above_hull_meV_per_atom": 163, "magnetic_order": "none"}, "notes_on_the_results": {"notes": ["The basins leave out 2% of the cell, where the density is under 0.001 electrons per bohr³."]}, "run_times": {"this_property": ["Our DFT code, r²SCAN+rVV10 single point with Bader charges (56 atoms, 75 k-points): 36 s on 16 vCPUs (AMD EPYC)."]}}